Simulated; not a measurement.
{"material": "amorphous Si₀.₈Ga₀.₂O₁.₉ on GaN", "family": "amorphous insulators on GaN and silicon carbide", "design": {"channel": "GaN", "host": "Si", "guest": "Ga", "share": 0.2, "nitrogen": 0}, "what": "one periodic stack of amorphous Si₀.₈Ga₀.₂O₁.₉ and GaN(0001), with two interfaces", "formula": "Ga128H18N120O85Si32", "method": "Quenched from the melt with the learned potential PET-MAD, and partly relaxed in r²SCAN with the channel's inner planes held. The barriers use this stack's line-up, HSE06 edges for the channel, and dielectric-dependent PBE0 edges for the vibrating glass. The channel is two mirrored halves, whose backs are capped with hydrogen and face each other across a gap.", "check_against_measurements": {"summary": "Barriers for holes were compared with 18 photoemission values from three groups, mostly of simple oxides on GaN. A change of insulator within one group's values was 0.63 eV off, against 1.03 eV for predicting no change, but among the metal oxides alone it was hardly better than predicting no change. Barriers for electrons failed the same check (1.6 eV off, no better than no change), and oxynitrides, the interface's own dipole and the other properties are unchecked.", "properties": {"barrier for holes": {"bar": "missed, with an error in a change of 0.63 eV, where 0.5 was allowed and predicting no change gives 1.03", "least_change_taken_as_resolved": "0.65 eV"}}, "failed": {"barrier for electrons": "an error in a change of 1.63 eV, against a bar of 0.50 and 1.60 for predicting no change"}}, "known_limit": "Against 12 measured cases on GaN and SiC, ten of this method's conduction edges were within about 0.8 eV, as often high as low. MgO's was about 3 eV too low, and that of an oxide of Al and Ti 1.5 eV too high. So a change in the barrier for electrons between insulators was no better than predicting none.", "caveats": ["By our own rule, a cell is partly crystallised if its cations' strongest Bragg peak is over half a perfect crystal's. Glassy ones have 0.15 to 0.4 of it, and some lie between.", "The hybrid's gaps of these glasses can miss those of real films by about 2 eV either way. Silica's is 9.9 eV against a measured 8.9 (Afanas'ev and Stesmans, 2000), and MgO's barriers on GaN are 2.3 eV for holes and 0.1 for electrons, against a measured 1.2 and 2.8 (Supardan and colleagues, 2019)."], "against_photoemission": "This very pair wasn't compared. In the check's SiO₂ on GaN, the barrier for holes is within 0.1 eV of the median of 2 series of measurements (whose values span 1.2 eV). This design may miss by another amount.", "quench_ps": 13.8, "partly_crystallised": false, "strongest_bragg_peak_of_the_cations": 0.19, "barriers_ev": {"electrons": 4.062, "holes": 1.007}, "r2scan_gap_at_one_k_point_ev": 1.122, "largest_force_left_ev_angstrom": 0.034, "structure_from_learned_potential": {"lattice_angstrom": [[9.567, 5.524, 0.0], [-9.567, 5.524, 0.0], [0.0, 0.0, 47.593]], "sites_fractional": [["Ga", 0.0073, 0.5061, 0.5923], ["Ga", 0.1768, 0.838, 0.5894], ["Ga", 0.0047, 0.0024, 0.5867], ["Ga", 0.1722, 0.3341, 0.5887], ["Ga", 0.3281, 0.6622, 0.5815], ["Ga", 0.3388, 0.1654, 0.5887], ["Ga", 0.5042, 0.5098, 0.587], ["Ga", 0.6608, 0.8411, 0.5887], ["Ga", 0.5135, 0.9968, 0.5887], ["Ga", 0.6636, 0.3314, 0.5959], ["Ga", 0.8399, 0.6789, 0.5904], ["Ga", 0.8391, 0.1727, 0.5898], ["N", 0.1646, 0.6672, 0.5741], ["N", 0.3467, 0.0021, 0.5763], ["N", 0.1708, 0.1689, 0.575], ["N", 0.3302, 0.4971, 0.5736], ["N", 0.4931, 0.8255, 0.5727], ["N", 0.5039, 0.3387, 0.5777], ["N", 0.6725, 0.6776, 0.576], ["N", 0.8357, 0.0018, 0.5761], ["N", 0.6713, 0.1731, 0.577], ["N", 0.8336, 0.5025, 0.5806], ["N", 0.0103, 0.8386, 0.5754], ["N", 0.0064, 0.3387, 0.5774], ["Ga", 0.1644, 0.6665, 0.5337], ["Ga", 0.3351, 0.9997, 0.5351], ["Ga", 0.1674, 0.1671, 0.5343], ["Ga", 0.3325, 0.4981, 0.5331], ["Ga", 0.5002, 0.8337, 0.5327], ["Ga", 0.5016, 0.3335, 0.5358], ["Ga", 0.6682, 0.6688, 0.5349], ["Ga", 0.8335, 0.0004, 0.5349], ["Ga", 0.6674, 0.1688, 0.5358], ["Ga", 0.8327, 0.4993, 0.5371], ["Ga", 0.0014, 0.8335, 0.5347], ["Ga", 0.0009, 0.3345, 0.5356], ["N", 0.0, 0.5, 0.5215], ["N", 0.1667, 0.8333, 0.5215], ["N", 0.0, 0.0, 0.5215], ["N", 0.1667, 0.3333, 0.5215], ["N", 0.3333, 0.6667, 0.5215], ["N", 0.3333, 0.1667, 0.5215], ["N", 0.5, 0.5, 0.5215], ["N", 0.6667, 0.8333, 0.5215], ["N", 0.5, 0.0, 0.5215], ["N", 0.6667, 0.3333, 0.5215], ["N", 0.8333, 0.6667, 0.5215], ["N", 0.8333, 0.1667, 0.5215], ["Ga", 0.0, 0.5, 0.4804], ["Ga", 0.1667, 0.8333, 0.4804], ["Ga", 0.0, 0.0, 0.4804], ["Ga", 0.1667, 0.3333, 0.4804], ["Ga", 0.3333, 0.6667, 0.4804], ["Ga", 0.3333, 0.1667, 0.4804], ["Ga", 0.5, 0.5, 0.4804], ["Ga", 0.6667, 0.8333, 0.4804], ["Ga", 0.5, 0.0, 0.4804], ["Ga", 0.6667, 0.3333, 0.4804], ["Ga", 0.8333, 0.6667, 0.4804], ["Ga", 0.8333, 0.1667, 0.4804], ["N", 0.1667, 0.6667, 0.4669], ["N", 0.3333, 1.0, 0.4669], ["N", 0.1667, 0.1667, 0.4669], ["N", 0.3333, 0.5, 0.4669], ["N", 0.5, 0.8333, 0.4669], ["N", 0.5, 0.3333, 0.4669], ["N", 0.6667, 0.6667, 0.4669], ["N", 0.8333, 1.0, 0.4669], ["N", 0.6667, 0.1667, 0.4669], ["N", 0.8333, 0.5, 0.4669], ["N", 0.0, 0.8333, 0.4669], ["N", 1.0, 0.3333, 0.4669], ["Ga", 0.1667, 0.6667, 0.4258], ["Ga", 0.3333, 1.0, 0.4258], ["Ga", 0.1667, 0.1667, 0.4258], ["Ga", 0.3333, 0.5, 0.4258], ["Ga", 0.5, 0.8333, 0.4258], ["Ga", 0.5, 0.3333, 0.4258], ["Ga", 0.6667, 0.6667, 0.4258], ["Ga", 0.8333, 1.0, 0.4258], ["Ga", 0.6667, 0.1667, 0.4258], ["Ga", 0.8333, 0.5, 0.4258], ["Ga", 0.0, 0.8333, 0.4258], ["Ga", 1.0, 0.3333, 0.4258], ["N", 0.0, 0.5, 0.4124], ["N", 0.1667, 0.8333, 0.4124], ["N", 0.0, 0.0, 0.4124], ["N", 0.1667, 0.3333, 0.4124], ["N", 0.3333, 0.6667, 0.4124], ["N", 0.3333, 0.1667, 0.4124], ["N", 0.5, 0.5, 0.4124], ["N", 0.6667, 0.8333, 0.4124], ["N", 0.5, 0.0, 0.4124], ["N", 0.6667, 0.3333, 0.4124], ["N", 0.8333, 0.6667, 0.4124], ["N", 0.8333, 0.1667, 0.4124], ["Ga", 0.0, 0.5, 0.3712], ["Ga", 0.1667, 0.8333, 0.3712], ["Ga", 0.0, 0.0, 0.3712], ["Ga", 0.1667, 0.3333, 0.3712], ["Ga", 0.3333, 0.6667, 0.3712], ["Ga", 0.3333, 0.1667, 0.3712], ["Ga", 0.5, 0.5, 0.3712], ["Ga", 0.6667, 0.8333, 0.3712], ["Ga", 0.5, 0.0, 0.3712], ["Ga", 0.6667, 0.3333, 0.3712], ["Ga", 0.8333, 0.6667, 0.3712], ["Ga", 0.8333, 0.1667, 0.3712], ["N", 0.1667, 0.6667, 0.3578], ["N", 0.3333, 1.0, 0.3578], ["N", 0.1667, 0.1667, 0.3578], ["N", 0.3333, 0.5, 0.3578], ["N", 0.5, 0.8333, 0.3578], ["N", 0.5, 0.3333, 0.3578], ["N", 0.6667, 0.6667, 0.3578], ["N", 0.8333, 1.0, 0.3578], ["N", 0.6667, 0.1667, 0.3578], ["N", 0.8333, 0.5, 0.3578], ["N", 0.0, 0.8333, 0.3578], ["N", 1.0, 0.3333, 0.3578], ["H", 0.3333, 1.0, 0.3364], ["H", 0.1667, 0.1667, 0.3364], ["H", 0.3333, 0.5, 0.3364], ["H", 0.5, 0.8333, 0.3364], ["H", 0.6667, 0.6667, 0.3364], ["H", 0.6667, 0.1667, 0.3364], ["H", 0.8333, 0.5, 0.3364], ["H", 0.0, 0.8333, 0.3364], ["H", 1.0, 0.3333, 0.3364], ["Ga", 0.0043, 0.5046, 0.9981], ["Ga", 0.1745, 0.8385, 0.9988], ["Ga", 0.0024, 0.9968, 0.002], ["Ga", 0.1588, 0.3307, 0.0023], ["Ga", 0.3355, 0.6712, 0.0002], ["Ga", 0.3322, 0.1692, 0.0021], ["Ga", 0.496, 0.501, 0.0], ["Ga", 0.6638, 0.8285, 0.9998], ["Ga", 0.504, 0.0005, 0.9981], ["Ga", 0.6525, 0.3225, 0.9994], ["Ga", 0.8344, 0.6725, 1.0], ["Ga", 0.8177, 0.1539, 0.0007], ["N", 0.1689, 0.6696, 0.0134], ["N", 0.3355, 0.0061, 0.0137], ["N", 0.1646, 0.1652, 0.0147], ["N", 0.3277, 0.4989, 0.0135], ["N", 0.5027, 0.8316, 0.014], ["N", 0.4965, 0.3375, 0.0138], ["N", 0.6641, 0.6648, 0.0136], ["N", 0.8342, 0.9947, 0.0126], ["N", 0.6622, 0.1672, 0.0151], ["N", 0.8284, 0.4968, 0.0094], ["N", 0.0038, 0.8333, 0.0149], ["N", 0.9877, 0.3288, 0.0124], ["Ga", 0.1674, 0.6678, 0.0543], ["Ga", 0.3336, 0.0002, 0.0543], ["Ga", 0.1667, 0.1661, 0.0554], ["Ga", 0.3333, 0.5005, 0.0546], ["Ga", 0.5004, 0.8334, 0.0546], ["Ga", 0.4999, 0.3342, 0.0548], ["Ga", 0.6665, 0.6668, 0.0545], ["Ga", 0.8334, 0.999, 0.0546], ["Ga", 0.6654, 0.1663, 0.0551], ["Ga", 0.8327, 0.4994, 0.0532], ["Ga", 0.0012, 0.8333, 0.055], ["Ga", 0.9976, 0.333, 0.0542], ["N", 0.0, 0.5, 0.068], ["N", 0.1667, 0.8333, 0.068], ["N", 0.0, 0.0, 0.068], ["N", 0.1667, 0.3333, 0.068], ["N", 0.3333, 0.6667, 0.068], ["N", 0.3333, 0.1667, 0.068], ["N", 0.5, 0.5, 0.068], ["N", 0.6667, 0.8333, 0.068], ["N", 0.5, 0.0, 0.068], ["N", 0.6667, 0.3333, 0.068], ["N", 0.8333, 0.6667, 0.068], ["N", 0.8333, 0.1667, 0.068], ["Ga", 0.0, 0.5, 0.1091], ["Ga", 0.1667, 0.8333, 0.1091], ["Ga", 0.0, 0.0, 0.1091], ["Ga", 0.1667, 0.3333, 0.1091], ["Ga", 0.3333, 0.6667, 0.1091], ["Ga", 0.3333, 0.1667, 0.1091], ["Ga", 0.5, 0.5, 0.1091], ["Ga", 0.6667, 0.8333, 0.1091], ["Ga", 0.5, 0.0, 0.1091], ["Ga", 0.6667, 0.3333, 0.1091], ["Ga", 0.8333, 0.6667, 0.1091], ["Ga", 0.8333, 0.1667, 0.1091], ["N", 0.1667, 0.6667, 0.1226], ["N", 0.3333, 1.0, 0.1226], ["N", 0.1667, 0.1667, 0.1226], ["N", 0.3333, 0.5, 0.1226], ["N", 0.5, 0.8333, 0.1226], ["N", 0.5, 0.3333, 0.1226], ["N", 0.6667, 0.6667, 0.1226], ["N", 0.8333, 1.0, 0.1226], ["N", 0.6667, 0.1667, 0.1226], ["N", 0.8333, 0.5, 0.1226], ["N", 0.0, 0.8333, 0.1226], ["N", 1.0, 0.3333, 0.1226], ["Ga", 0.1667, 0.6667, 0.1637], ["Ga", 0.3333, 1.0, 0.1637], ["Ga", 0.1667, 0.1667, 0.1637], ["Ga", 0.3333, 0.5, 0.1637], ["Ga", 0.5, 0.8333, 0.1637], ["Ga", 0.5, 0.3333, 0.1637], ["Ga", 0.6667, 0.6667, 0.1637], ["Ga", 0.8333, 1.0, 0.1637], ["Ga", 0.6667, 0.1667, 0.1637], ["Ga", 0.8333, 0.5, 0.1637], ["Ga", 0.0, 0.8333, 0.1637], ["Ga", 1.0, 0.3333, 0.1637], ["N", 0.0, 0.5, 0.1772], ["N", 0.1667, 0.8333, 0.1772], ["N", 0.0, 0.0, 0.1772], ["N", 0.1667, 0.3333, 0.1772], ["N", 0.3333, 0.6667, 0.1772], ["N", 0.3333, 0.1667, 0.1772], ["N", 0.5, 0.5, 0.1772], ["N", 0.6667, 0.8333, 0.1772], ["N", 0.5, 0.0, 0.1772], ["N", 0.6667, 0.3333, 0.1772], ["N", 0.8333, 0.6667, 0.1772], ["N", 0.8333, 0.1667, 0.1772], ["Ga", 0.0, 0.5, 0.2183], ["Ga", 0.1667, 0.8333, 0.2183], ["Ga", 0.0, 0.0, 0.2183], ["Ga", 0.1667, 0.3333, 0.2183], ["Ga", 0.3333, 0.6667, 0.2183], ["Ga", 0.3333, 0.1667, 0.2183], ["Ga", 0.5, 0.5, 0.2183], ["Ga", 0.6667, 0.8333, 0.2183], ["Ga", 0.5, 0.0, 0.2183], ["Ga", 0.6667, 0.3333, 0.2183], ["Ga", 0.8333, 0.6667, 0.2183], ["Ga", 0.8333, 0.1667, 0.2183], ["N", 0.1667, 0.6667, 0.2317], ["N", 0.3333, 1.0, 0.2317], ["N", 0.1667, 0.1667, 0.2317], ["N", 0.3333, 0.5, 0.2317], ["N", 0.5, 0.8333, 0.2317], ["N", 0.5, 0.3333, 0.2317], ["N", 0.6667, 0.6667, 0.2317], ["N", 0.8333, 1.0, 0.2317], ["N", 0.6667, 0.1667, 0.2317], ["N", 0.8333, 0.5, 0.2317], ["N", 0.0, 0.8333, 0.2317], ["N", 1.0, 0.3333, 0.2317], ["H", 0.3333, 1.0, 0.2532], ["H", 0.1667, 0.1667, 0.2532], ["H", 0.3333, 0.5, 0.2532], ["H", 0.5, 0.8333, 0.2532], ["H", 0.6667, 0.6667, 0.2532], ["H", 0.6667, 0.1667, 0.2532], ["H", 0.8333, 0.5, 0.2532], ["H", 0.0, 0.8333, 0.2532], ["H", 1.0, 0.3333, 0.2532], ["O", 0.8057, 0.01, 0.9268], ["Si", 0.9932, 0.8432, 0.9491], ["Si", 0.562, 0.3028, 0.6638], ["O", 0.7757, 0.1411, 0.823], ["Ga", 0.8811, 0.4187, 0.8745], ["O", 0.5033, 0.3111, 0.9188], ["O", 0.8648, 0.7836, 0.7594], ["O", 0.94, 0.2042, 0.7444], ["O", 0.3948, 0.4622, 0.7462], ["O", 0.4476, 0.9442, 0.7063], ["O", 0.9818, 0.2875, 0.8927], ["O", 0.0342, 0.693, 0.7725], ["O", 0.4999, 0.5141, 0.9613], ["Si", 0.4219, 0.8974, 0.8073], ["Ga", 0.1422, 0.8465, 0.7919], ["O", 0.3099, 0.6135, 0.7143], ["Si", 0.8495, 0.1738, 0.7159], ["O", 0.6106, 0.7873, 0.9565], ["Si", 0.1454, 0.3501, 0.9006], ["Si", 0.0489, 0.312, 0.7673], ["O", 0.3733, 0.4823, 0.8061], ["Si", 0.3767, 0.8984, 0.9367], ["O", 0.8477, 0.7495, 0.9652], ["O", 0.3068, 0.1909, 0.9593], ["O", 0.3652, 0.5232, 0.6704], ["O", 0.2194, 0.9341, 0.6888], ["O", 0.176, 0.4831, 0.9193], ["Si", 0.4441, 0.1929, 0.942], ["O", 0.441, 0.7596, 0.8025], ["O", 0.9536, 0.3965, 0.8435], ["Ga", 0.8619, 0.0955, 0.8927], ["Ga", 0.3552, 0.3597, 0.7786], ["Si", 0.3757, 0.6628, 0.6837], ["O", 0.7326, 0.5625, 0.9117], ["O", 0.9638, 0.8687, 0.6749], ["O", 0.6856, 0.0396, 0.9715], ["O", 0.3803, 0.8847, 0.9705], ["O", 0.4657, 0.6369, 0.851], ["O", 0.6493, 0.0459, 0.6683], ["Si", 0.8757, 0.6773, 0.8956], ["Si", 0.4615, 0.1423, 0.7617], ["Si", 0.1859, 0.155, 0.64], ["O", 0.4524, 0.0076, 0.7807], ["O", 0.1458, 0.2436, 0.7779], ["O", 0.5531, 0.218, 0.967], ["Si", 0.5872, 0.9478, 0.6964], ["Si", 0.8529, 0.8822, 0.855], ["Ga", 0.7928, 0.8214, 0.7936], ["O", 0.7775, 0.9147, 0.6483], ["O", 0.1726, 0.1599, 0.6728], ["O", 0.4577, 0.1561, 0.68], ["O", 0.6662, 0.406, 0.6869], ["O", 0.2303, 0.3209, 0.6283], ["O", 0.3722, 0.0385, 0.928], ["O", 0.2697, 0.4162, 0.8777], ["O", 0.9681, 0.335, 0.7924], ["Si", 0.9222, 0.6759, 0.7486], ["Si", 0.6177, 0.4181, 0.8962], ["O", 0.2007, 0.8171, 0.6259], ["O", 0.5271, 0.9237, 0.9252], ["Si", 0.0959, 0.1773, 0.7007], ["O", 0.4719, 0.6145, 0.9102], ["O", 0.0802, 0.0589, 0.7223], ["O", 0.0274, 0.0279, 0.6278], ["O", 0.8563, 0.749, 0.6257], ["Si", 0.0599, 0.8105, 0.6894], ["O", 0.7108, 0.0167, 0.7193], ["Si", 0.9012, 0.8798, 0.6457], ["Si", 0.7277, 0.0284, 0.642], ["Si", 0.1497, 0.683, 0.6463], ["Si", 0.2701, 0.4704, 0.7311], ["O", 0.4147, 0.2339, 0.7807], ["O", 0.9597, 0.5993, 0.8861], ["O", 0.8851, 0.0039, 0.7806], ["O", 0.0363, 0.0139, 0.9577], ["O", 0.0089, 0.7598, 0.7206], ["O", 0.0352, 0.2051, 0.8313], ["Si", 0.37, 0.035, 0.703], ["Si", 0.6766, 0.0216, 0.8452], ["O", 0.1234, 0.8378, 0.9622], ["O", 0.0771, 0.5387, 0.628], ["O", 0.5202, 0.9712, 0.8346], ["O", 0.2609, 0.8445, 0.816], ["O", 0.4762, 0.5659, 0.6212], ["O", 0.4575, 0.36, 0.653], ["Si", 0.476, 0.6407, 0.8157], ["O", 0.0633, 0.5438, 0.9614], ["O", 0.9439, 0.0079, 0.876], ["O", 0.6281, 0.2883, 0.6334], ["O", 0.2922, 0.1183, 0.6253], ["O", 0.123, 0.2829, 0.9656], ["O", 0.8478, 0.1694, 0.6279], ["O", 0.6088, 0.9418, 0.6169], ["O", 0.6318, 0.6827, 0.8045], ["Si", 0.4351, 0.5355, 0.8778], ["O", 0.0438, 0.6831, 0.6698], ["O", 0.1529, 0.4598, 0.7531], ["O", 0.8034, 0.5234, 0.7424], ["O", 0.3398, 0.6258, 0.959], ["O", 0.6962, 0.3466, 0.8811], ["O", 0.9305, 0.8911, 0.8246], ["Ga", 0.0423, 0.0865, 0.8062], ["O", 0.9731, 0.8098, 0.9162], ["Si", 0.1542, 0.1786, 0.9485], ["Si", 0.3896, 0.4503, 0.6445], ["Ga", 0.9975, 0.98, 0.754], ["O", 0.9439, 0.1525, 0.6914], ["O", 0.1227, 0.9962, 0.784], ["Si", 0.4838, 0.6292, 0.9441], ["O", 0.2517, 0.7496, 0.925], ["O", 0.6096, 0.2307, 0.7467], ["O", 0.2896, 0.7046, 0.6622], ["O", 0.3498, 0.0749, 0.7347], ["O", 0.1927, 0.3359, 0.7102], ["O", 0.5273, 0.4592, 0.8753], ["O", 0.8262, 0.2984, 0.7076], ["Ga", 0.7178, 0.3664, 0.7213], ["Si", 0.6627, 0.9497, 0.9428], ["O", 0.8232, 0.7364, 0.8695], ["Si", 0.194, 0.5998, 0.9408], ["Si", 0.9353, 0.2708, 0.8239], ["O", 0.5364, 0.7876, 0.6869], ["O", 0.1593, 0.2223, 0.9161], ["O", 0.7161, 0.8943, 0.8449], ["O", 0.7085, 0.0834, 0.8764]]}, "structure_after_r2scan": {"lattice_angstrom": [[9.567, 5.524, 0.0], [-9.567, 5.524, 0.0], [0.0, 0.0, 47.593]], "sites_fractional": [["Ga", 0.0068, 0.5032, 0.5926], ["Ga", 0.1742, 0.8341, 0.5902], ["Ga", 0.0035, 0.9989, 0.5873], ["Ga", 0.1718, 0.3308, 0.5893], ["Ga", 0.3284, 0.6602, 0.5823], ["Ga", 0.3374, 0.1614, 0.5891], ["Ga", 0.5039, 0.5056, 0.5872], ["Ga", 0.6612, 0.8378, 0.5891], ["Ga", 0.5135, 0.9939, 0.5894], ["Ga", 0.6612, 0.327, 0.5963], ["Ga", 0.8383, 0.6759, 0.5905], ["Ga", 0.8385, 0.1698, 0.5903], ["N", 0.165, 0.6652, 0.5744], ["N", 0.3451, 0.9978, 0.5767], ["N", 0.1697, 0.1657, 0.5752], ["N", 0.33, 0.4948, 0.5742], ["N", 0.4936, 0.8236, 0.5729], ["N", 0.5024, 0.3345, 0.5776], ["N", 0.6707, 0.6739, 0.5759], ["N", 0.8355, 0.9994, 0.5762], ["N", 0.6707, 0.1701, 0.5772], ["N", 0.8325, 0.4994, 0.5807], ["N", 0.0089, 0.8358, 0.5755], ["N", 0.0062, 0.3359, 0.5775], ["Ga", 0.1647, 0.6665, 0.5341], ["Ga", 0.3349, 0.999, 0.5355], ["Ga", 0.1672, 0.1668, 0.5346], ["Ga", 0.3324, 0.498, 0.5335], ["Ga", 0.5001, 0.8334, 0.533], ["Ga", 0.5013, 0.3329, 0.5359], ["Ga", 0.6681, 0.6686, 0.535], ["Ga", 0.8336, 0.0002, 0.5351], ["Ga", 0.6673, 0.1684, 0.536], ["Ga", 0.8324, 0.4989, 0.5373], ["Ga", 0.0012, 0.8333, 0.5349], ["Ga", 0.001, 0.3342, 0.5359], ["N", 0.0, 0.5, 0.5215], ["N", 0.1667, 0.8333, 0.5215], ["N", 0.0, 0.0, 0.5215], ["N", 0.1667, 0.3333, 0.5215], ["N", 0.3333, 0.6667, 0.5215], ["N", 0.3333, 0.1667, 0.5215], ["N", 0.5, 0.5, 0.5215], ["N", 0.6667, 0.8333, 0.5215], ["N", 0.5, 0.0, 0.5215], ["N", 0.6667, 0.3333, 0.5215], ["N", 0.8333, 0.6667, 0.5215], ["N", 0.8333, 0.1667, 0.5215], ["Ga", 0.0, 0.5, 0.4804], ["Ga", 0.1667, 0.8333, 0.4804], ["Ga", 0.0, 0.0, 0.4804], ["Ga", 0.1667, 0.3333, 0.4804], ["Ga", 0.3333, 0.6667, 0.4804], ["Ga", 0.3333, 0.1667, 0.4804], ["Ga", 0.5, 0.5, 0.4804], ["Ga", 0.6667, 0.8333, 0.4804], ["Ga", 0.5, 0.0, 0.4804], ["Ga", 0.6667, 0.3333, 0.4804], ["Ga", 0.8333, 0.6667, 0.4804], ["Ga", 0.8333, 0.1667, 0.4804], ["N", 0.1667, 0.6667, 0.4669], ["N", 0.3333, 1.0, 0.4669], ["N", 0.1667, 0.1667, 0.4669], ["N", 0.3333, 0.5, 0.4669], ["N", 0.5, 0.8333, 0.4669], ["N", 0.5, 0.3333, 0.4669], ["N", 0.6667, 0.6667, 0.4669], ["N", 0.8333, 1.0, 0.4669], ["N", 0.6667, 0.1667, 0.4669], ["N", 0.8333, 0.5, 0.4669], ["N", 0.0, 0.8333, 0.4669], ["N", 1.0, 0.3333, 0.4669], ["Ga", 0.1667, 0.6667, 0.4258], ["Ga", 0.3333, 1.0, 0.4258], ["Ga", 0.1667, 0.1667, 0.4258], ["Ga", 0.3333, 0.5, 0.4258], ["Ga", 0.5, 0.8333, 0.4258], ["Ga", 0.5, 0.3333, 0.4258], ["Ga", 0.6667, 0.6667, 0.4258], ["Ga", 0.8333, 1.0, 0.4258], ["Ga", 0.6667, 0.1667, 0.4258], ["Ga", 0.8333, 0.5, 0.4258], ["Ga", 0.0, 0.8333, 0.4258], ["Ga", 1.0, 0.3333, 0.4258], ["N", 0.0, 0.5, 0.4124], ["N", 0.1667, 0.8333, 0.4124], ["N", 0.0, 0.0, 0.4124], ["N", 0.1667, 0.3333, 0.4124], ["N", 0.3333, 0.6667, 0.4124], ["N", 0.3333, 0.1667, 0.4124], ["N", 0.5, 0.5, 0.4124], ["N", 0.6667, 0.8333, 0.4124], ["N", 0.5, 0.0, 0.4124], ["N", 0.6667, 0.3333, 0.4124], ["N", 0.8333, 0.6667, 0.4124], ["N", 0.8333, 0.1667, 0.4124], ["Ga", 0.0, 0.5, 0.3712], ["Ga", 0.1667, 0.8333, 0.3712], ["Ga", 0.0, 0.0, 0.3712], ["Ga", 0.1667, 0.3333, 0.3712], ["Ga", 0.3333, 0.6667, 0.3712], ["Ga", 0.3333, 0.1667, 0.3712], ["Ga", 0.5, 0.5, 0.3712], ["Ga", 0.6667, 0.8333, 0.3712], ["Ga", 0.5, 0.0, 0.3712], ["Ga", 0.6667, 0.3333, 0.3712], ["Ga", 0.8333, 0.6667, 0.3712], ["Ga", 0.8333, 0.1667, 0.3712], ["N", 0.1667, 0.6667, 0.3578], ["N", 0.3333, 1.0, 0.3578], ["N", 0.1667, 0.1667, 0.3578], ["N", 0.3333, 0.5, 0.3578], ["N", 0.5, 0.8333, 0.3578], ["N", 0.5, 0.3333, 0.3578], ["N", 0.6667, 0.6667, 0.3578], ["N", 0.8333, 1.0, 0.3578], ["N", 0.6667, 0.1667, 0.3578], ["N", 0.8333, 0.5, 0.3578], ["N", 0.0, 0.8333, 0.3578], ["N", 1.0, 0.3333, 0.3578], ["H", 0.3333, 1.0, 0.3364], ["H", 0.1667, 0.1667, 0.3364], ["H", 0.3333, 0.5, 0.3364], ["H", 0.5, 0.8333, 0.3364], ["H", 0.6667, 0.6667, 0.3364], ["H", 0.6667, 0.1667, 0.3364], ["H", 0.8333, 0.5, 0.3364], ["H", 0.0, 0.8333, 0.3364], ["H", 1.0, 0.3333, 0.3364], ["Ga", 0.0051, 0.5061, 0.9979], ["Ga", 0.1743, 0.8397, 0.9987], ["Ga", 0.0028, 0.998, 0.0016], ["Ga", 0.1595, 0.332, 0.0022], ["Ga", 0.3359, 0.6732, 0.9999], ["Ga", 0.333, 0.1706, 0.0017], ["Ga", 0.4966, 0.5028, 1.0], ["Ga", 0.6647, 0.8303, 0.9994], ["Ga", 0.5042, 0.0019, 0.9979], ["Ga", 0.6527, 0.3235, 0.9993], ["Ga", 0.8348, 0.6743, 1.0], ["Ga", 0.8183, 0.1554, 0.0003], ["N", 0.1696, 0.6712, 0.0133], ["N", 0.3358, 0.0074, 0.0136], ["N", 0.1652, 0.1662, 0.0146], ["N", 0.3281, 0.5006, 0.0134], ["N", 0.5035, 0.8332, 0.0138], ["N", 0.4968, 0.3389, 0.0138], ["N", 0.6646, 0.6665, 0.0136], ["N", 0.8348, 0.9962, 0.0126], ["N", 0.6629, 0.1683, 0.015], ["N", 0.8292, 0.4984, 0.0094], ["N", 0.0042, 0.835, 0.015], ["N", 0.9886, 0.3304, 0.0123], ["Ga", 0.1676, 0.668, 0.0542], ["Ga", 0.3335, 0.0004, 0.0541], ["Ga", 0.1667, 0.1661, 0.0552], ["Ga", 0.3332, 0.5007, 0.0544], ["Ga", 0.5004, 0.8335, 0.0544], ["Ga", 0.4997, 0.3343, 0.0547], ["Ga", 0.6664, 0.667, 0.0544], ["Ga", 0.8334, 0.999, 0.0544], ["Ga", 0.6654, 0.1664, 0.055], ["Ga", 0.8328, 0.4995, 0.053], ["Ga", 0.0013, 0.8337, 0.0549], ["Ga", 0.9974, 0.3331, 0.054], ["N", 0.0, 0.5, 0.068], ["N", 0.1667, 0.8333, 0.068], ["N", 0.0, 0.0, 0.068], ["N", 0.1667, 0.3333, 0.068], ["N", 0.3333, 0.6667, 0.068], ["N", 0.3333, 0.1667, 0.068], ["N", 0.5, 0.5, 0.068], ["N", 0.6667, 0.8333, 0.068], ["N", 0.5, 0.0, 0.068], ["N", 0.6667, 0.3333, 0.068], ["N", 0.8333, 0.6667, 0.068], ["N", 0.8333, 0.1667, 0.068], ["Ga", 0.0, 0.5, 0.1091], ["Ga", 0.1667, 0.8333, 0.1091], ["Ga", 0.0, 0.0, 0.1091], ["Ga", 0.1667, 0.3333, 0.1091], ["Ga", 0.3333, 0.6667, 0.1091], ["Ga", 0.3333, 0.1667, 0.1091], ["Ga", 0.5, 0.5, 0.1091], ["Ga", 0.6667, 0.8333, 0.1091], ["Ga", 0.5, 0.0, 0.1091], ["Ga", 0.6667, 0.3333, 0.1091], ["Ga", 0.8333, 0.6667, 0.1091], ["Ga", 0.8333, 0.1667, 0.1091], ["N", 0.1667, 0.6667, 0.1226], ["N", 0.3333, 1.0, 0.1226], ["N", 0.1667, 0.1667, 0.1226], ["N", 0.3333, 0.5, 0.1226], ["N", 0.5, 0.8333, 0.1226], ["N", 0.5, 0.3333, 0.1226], ["N", 0.6667, 0.6667, 0.1226], ["N", 0.8333, 1.0, 0.1226], ["N", 0.6667, 0.1667, 0.1226], ["N", 0.8333, 0.5, 0.1226], ["N", 0.0, 0.8333, 0.1226], ["N", 1.0, 0.3333, 0.1226], ["Ga", 0.1667, 0.6667, 0.1637], ["Ga", 0.3333, 1.0, 0.1637], ["Ga", 0.1667, 0.1667, 0.1637], ["Ga", 0.3333, 0.5, 0.1637], ["Ga", 0.5, 0.8333, 0.1637], ["Ga", 0.5, 0.3333, 0.1637], ["Ga", 0.6667, 0.6667, 0.1637], ["Ga", 0.8333, 1.0, 0.1637], ["Ga", 0.6667, 0.1667, 0.1637], ["Ga", 0.8333, 0.5, 0.1637], ["Ga", 0.0, 0.8333, 0.1637], ["Ga", 1.0, 0.3333, 0.1637], ["N", 0.0, 0.5, 0.1772], ["N", 0.1667, 0.8333, 0.1772], ["N", 0.0, 0.0, 0.1772], ["N", 0.1667, 0.3333, 0.1772], ["N", 0.3333, 0.6667, 0.1772], ["N", 0.3333, 0.1667, 0.1772], ["N", 0.5, 0.5, 0.1772], ["N", 0.6667, 0.8333, 0.1772], ["N", 0.5, 0.0, 0.1772], ["N", 0.6667, 0.3333, 0.1772], ["N", 0.8333, 0.6667, 0.1772], ["N", 0.8333, 0.1667, 0.1772], ["Ga", 0.0, 0.5, 0.2183], ["Ga", 0.1667, 0.8333, 0.2183], ["Ga", 0.0, 0.0, 0.2183], ["Ga", 0.1667, 0.3333, 0.2183], ["Ga", 0.3333, 0.6667, 0.2183], ["Ga", 0.3333, 0.1667, 0.2183], ["Ga", 0.5, 0.5, 0.2183], ["Ga", 0.6667, 0.8333, 0.2183], ["Ga", 0.5, 0.0, 0.2183], ["Ga", 0.6667, 0.3333, 0.2183], ["Ga", 0.8333, 0.6667, 0.2183], ["Ga", 0.8333, 0.1667, 0.2183], ["N", 0.1667, 0.6667, 0.2317], ["N", 0.3333, 1.0, 0.2317], ["N", 0.1667, 0.1667, 0.2317], ["N", 0.3333, 0.5, 0.2317], ["N", 0.5, 0.8333, 0.2317], ["N", 0.5, 0.3333, 0.2317], ["N", 0.6667, 0.6667, 0.2317], ["N", 0.8333, 1.0, 0.2317], ["N", 0.6667, 0.1667, 0.2317], ["N", 0.8333, 0.5, 0.2317], ["N", 0.0, 0.8333, 0.2317], ["N", 1.0, 0.3333, 0.2317], ["H", 0.3333, 1.0, 0.2532], ["H", 0.1667, 0.1667, 0.2532], ["H", 0.3333, 0.5, 0.2532], ["H", 0.5, 0.8333, 0.2532], ["H", 0.6667, 0.6667, 0.2532], ["H", 0.6667, 0.1667, 0.2532], ["H", 0.8333, 0.5, 0.2532], ["H", 0.0, 0.8333, 0.2532], ["H", 1.0, 0.3333, 0.2532], ["O", 0.8067, 0.0126, 0.9263], ["Si", 0.9926, 0.8443, 0.9488], ["Si", 0.5535, 0.2895, 0.6647], ["O", 0.7623, 0.1389, 0.8222], ["Ga", 0.8749, 0.4215, 0.8726], ["O", 0.5032, 0.3149, 0.9193], ["O", 0.8537, 0.7748, 0.76], ["O", 0.9417, 0.1954, 0.7441], ["O", 0.3946, 0.464, 0.7478], ["O", 0.4491, 0.9391, 0.708], ["O", 0.9819, 0.2875, 0.8927], ["O", 0.0206, 0.6831, 0.7741], ["O", 0.5, 0.517, 0.9615], ["Si", 0.4112, 0.8911, 0.8084], ["Ga", 0.1304, 0.8371, 0.7933], ["O", 0.307, 0.6069, 0.714], ["Si", 0.8496, 0.1672, 0.7158], ["O", 0.6109, 0.7898, 0.9565], ["Si", 0.1444, 0.35, 0.9003], ["Si", 0.046, 0.3059, 0.7672], ["O", 0.3677, 0.4773, 0.8077], ["Si", 0.3771, 0.8996, 0.9364], ["O", 0.8482, 0.7529, 0.9655], ["O", 0.3065, 0.1916, 0.9593], ["O", 0.3558, 0.5178, 0.6694], ["O", 0.2147, 0.9173, 0.6903], ["O", 0.1764, 0.4814, 0.9199], ["Si", 0.4441, 0.1944, 0.9419], ["O", 0.4304, 0.7539, 0.8031], ["O", 0.9466, 0.3922, 0.8426], ["Ga", 0.8606, 0.0966, 0.8917], ["Ga", 0.3511, 0.3572, 0.7798], ["Si", 0.3707, 0.658, 0.6834], ["O", 0.7324, 0.5636, 0.9123], ["O", 0.9619, 0.857, 0.6748], ["O", 0.687, 0.042, 0.9712], ["O", 0.3806, 0.8859, 0.9703], ["O", 0.4627, 0.6411, 0.8516], ["O", 0.6452, 0.0415, 0.6685], ["Si", 0.8729, 0.6784, 0.8953], ["Si", 0.4533, 0.1351, 0.7626], ["Si", 0.1853, 0.1484, 0.6408], ["O", 0.4404, 0.0005, 0.7819], ["O", 0.143, 0.2403, 0.7789], ["O", 0.5511, 0.2175, 0.9672], ["Si", 0.5857, 0.9413, 0.6965], ["Si", 0.8486, 0.882, 0.855], ["Ga", 0.7853, 0.8165, 0.794], ["O", 0.7807, 0.9159, 0.6502], ["O", 0.1697, 0.1494, 0.6734], ["O", 0.448, 0.1402, 0.6798], ["O", 0.6589, 0.3904, 0.6878], ["O", 0.2286, 0.314, 0.6287], ["O", 0.3729, 0.0401, 0.928], ["O", 0.2691, 0.4178, 0.8777], ["O", 0.9599, 0.3274, 0.7914], ["Si", 0.9108, 0.6663, 0.7497], ["Si", 0.6161, 0.4211, 0.8963], ["O", 0.1789, 0.8078, 0.6271], ["O", 0.5277, 0.9253, 0.925], ["Si", 0.0953, 0.1711, 0.7014], ["O", 0.4708, 0.6178, 0.9104], ["O", 0.0723, 0.0475, 0.7223], ["O", 0.0268, 0.0214, 0.6282], ["O", 0.846, 0.7464, 0.6253], ["Si", 0.0539, 0.7974, 0.6906], ["O", 0.7136, 0.0076, 0.7184], ["Si", 0.8995, 0.8749, 0.6463], ["Si", 0.7272, 0.0249, 0.6428], ["Si", 0.1424, 0.6752, 0.6473], ["Si", 0.2696, 0.4657, 0.7315], ["O", 0.4081, 0.2293, 0.7811], ["O", 0.9563, 0.6008, 0.8851], ["O", 0.8786, 0.9983, 0.7806], ["O", 0.0366, 0.0153, 0.9577], ["O", 0.9992, 0.7501, 0.7217], ["O", 0.0193, 0.1953, 0.8313], ["Si", 0.3652, 0.0236, 0.704], ["Si", 0.6695, 0.0204, 0.8451], ["O", 0.1227, 0.8393, 0.9622], ["O", 0.0768, 0.5334, 0.6281], ["O", 0.5102, 0.9641, 0.8356], ["O", 0.2502, 0.8377, 0.8174], ["O", 0.4803, 0.555, 0.6221], ["O", 0.4475, 0.3481, 0.6557], ["Si", 0.4686, 0.638, 0.8162], ["O", 0.0644, 0.5464, 0.9613], ["O", 0.942, 0.006, 0.8762], ["O", 0.6179, 0.2806, 0.6334], ["O", 0.2912, 0.1129, 0.6255], ["O", 0.1233, 0.2829, 0.9656], ["O", 0.8458, 0.1656, 0.6282], ["O", 0.6094, 0.9369, 0.6175], ["O", 0.6242, 0.6799, 0.8052], ["Si", 0.4334, 0.5385, 0.8778], ["O", 0.0367, 0.667, 0.6717], ["O", 0.1485, 0.4532, 0.7526], ["O", 0.7921, 0.5142, 0.7431], ["O", 0.3401, 0.6279, 0.9591], ["O", 0.6923, 0.3484, 0.8809], ["O", 0.9247, 0.8869, 0.8248], ["Ga", 0.0354, 0.0816, 0.8061], ["O", 0.972, 0.8097, 0.9161], ["Si", 0.1542, 0.1796, 0.9481], ["Si", 0.387, 0.4417, 0.6453], ["Ga", 0.989, 0.9704, 0.7542], ["O", 0.9474, 0.1537, 0.6911], ["O", 0.1145, 0.9879, 0.7841], ["Si", 0.4841, 0.6316, 0.9441], ["O", 0.2523, 0.7505, 0.9248], ["O", 0.6029, 0.2197, 0.7478], ["O", 0.2877, 0.7045, 0.6619], ["O", 0.3435, 0.0672, 0.7352], ["O", 0.1989, 0.3286, 0.711], ["O", 0.5262, 0.4633, 0.8758], ["O", 0.822, 0.2899, 0.7089], ["Ga", 0.7114, 0.355, 0.7225], ["Si", 0.6643, 0.9523, 0.9424], ["O", 0.8158, 0.7356, 0.8699], ["Si", 0.1944, 0.6005, 0.9405], ["Si", 0.924, 0.2645, 0.8229], ["O", 0.5324, 0.7815, 0.6862], ["O", 0.1611, 0.2234, 0.9159], ["O", 0.7133, 0.8964, 0.8451], ["O", 0.7066, 0.0866, 0.8761]]}, "definitions": "The barrier for holes is the channel's valence edge less the insulator's, and that for electrons is the insulator's conduction edge less the channel's. By our own rule, the glass's valence edge passes over one filled level for every 20 anions, which in oxides usually puts it 0.2 to 0.7 eV under the highest, and with nitrogen can put it further. Its conduction edge passes over up to as many empty levels that are spread over fewer than ten atoms.", "run_times": ["r²SCAN and HSE06 on the channel's crystal (4 atoms): 11 s on 16 vCPUs (Intel Xeon).", "melt, quench and vibrations of the glass with PET-MAD, 6 runs (116 atoms): 928 to 2,333 s each on 4 vCPUs (AMD EPYC, Intel Xeon).", "r²SCAN relaxation of the glass in the DFT code, 6 runs (116 atoms): 116 to 770 s each on 16 vCPUs (AMD EPYC, Intel Xeon).", "levels of the glass in the DFT code, once with HSE06 and twice with dielectric-dependent PBE0, 6 runs (116 atoms): 387 to 1,150 s each on 16 vCPUs (AMD EPYC, Intel Xeon).", "melt and quench of the insulator on the channel with PET-MAD, 10 runs (293 atoms): 918 to 1,964 s each on 16 vCPUs (AMD EPYC, Intel Xeon).", "r²SCAN relaxation of the stack in the DFT code, 10 runs (383 atoms): 296 to 545 s each on 16 vCPUs (AMD EPYC, Intel Xeon)."]}